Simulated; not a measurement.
{"formula": "C6H7NO6S2", "space_group": "P-1", "property": "electric field gradients and quadrupole couplings", "method": {"name": "r²SCAN+rVV10", "program": "dft", "known_error": "In our tests on 74 crystals, 83 quadrupole couplings of various elements lay typically 10% from the measured ones, and within 25% four times in five, though small ones can be far off."}, "notes": ["The gradients are for atoms at rest. Vzz is the tensor's principal value of largest size. A coupling is the size of eQVzz/h, for the isotope's tabulated quadrupole moment Q (Stone, IAEA, INDC(NDS)-0833, 2021). A site's number counts its element's sites in the structure's order.", "Our tests had no ²H, and no ¹⁴N in a molecule. Where water or a CH₃, NH₃ or NH₄ group turns, a measured coupling is an average, and can be far smaller.", "The remaining notes are on the crystal's structure and ground state.", "In a crystal of molecules, the gap in r²SCAN+rVV10 was typically 35 to 45% narrower than by G₀W₀ in our tests."], "structure": {"cell": {"a": 7.128, "b": 8.116, "c": 8.27, "alpha": 93.73, "beta": 107.46, "gamma": 92.96}, "sites": [["C", "2i", 0.1737, 0.2807, 0.4203], ["C", "2i", 0.199, 0.3234, 0.5906], ["C", "2i", 0.206, 0.3982, 0.3138], ["C", "2i", 0.2556, 0.4884, 0.6512], ["C", "2i", 0.2625, 0.5622, 0.3733], ["C", "2i", 0.2854, 0.6059, 0.5443], ["H", "2i", 0.177, 0.231, 0.6732], ["H", "2i", 0.2915, 0.6523, 0.2912], ["H", "2i", 0.279, 0.5242, 0.7846], ["H", "2i", 0.2895, 0.7775, 0.0224], ["H", "2i", 0.3304, 0.7329, 0.5946], ["H", "2i", 0.4253, -0.0129, 0.1696], ["H", "2i", 0.5105, 0.7707, 0.0363], ["O", "2i", 0.0335, 0.6822, 0.9978], ["O", "2i", 0.1169, 0.928, 0.7678], ["O", "2i", 0.1842, 0.9521, 0.4066], ["O", "2i", 0.3216, 0.3705, 0.037], ["O", "2i", 0.4049, 0.1, 0.2192], ["O", "2i", 0.4216, 0.806, 0.0982], ["N", "2i", 0.2004, 0.1099, 0.149], ["S", "2i", 0.0925, 0.0828, 0.312], ["S", "2i", 0.1684, 0.3134, 0.1036]], "relaxed_in": "r²SCAN+rVV10", "starting_structure": "a measured one from the Crystallography Open Database"}, "values": {"sites": {"C1": {"Vzz_1e21_V_per_m2": -1.98, "asymmetry": 0.21}, "C2": {"Vzz_1e21_V_per_m2": 3.17, "asymmetry": 0.32}, "C3": {"Vzz_1e21_V_per_m2": -2.05, "asymmetry": 0.31}, "C4": {"Vzz_1e21_V_per_m2": 3.53, "asymmetry": 0.14}, "C5": {"Vzz_1e21_V_per_m2": 3.31, "asymmetry": 0.39}, "C6": {"Vzz_1e21_V_per_m2": 3.75, "asymmetry": 0.22}, "H1": {"Vzz_1e21_V_per_m2": 2.83, "asymmetry": 0.06, "isotope": "2H", "quadrupole_coupling_size_MHz": 0.196, "highest_NQR_line_MHz": 0.15}, "H2": {"Vzz_1e21_V_per_m2": 2.77, "asymmetry": 0.06, "isotope": "2H", "quadrupole_coupling_size_MHz": 0.191, "highest_NQR_line_MHz": 0.146}, "H3": {"Vzz_1e21_V_per_m2": 2.84, "asymmetry": 0.05, "isotope": "2H", "quadrupole_coupling_size_MHz": 0.196, "highest_NQR_line_MHz": 0.15}, "H4": {"Vzz_1e21_V_per_m2": 3.99, "asymmetry": 0.13, "isotope": "2H", "quadrupole_coupling_size_MHz": 0.275, "highest_NQR_line_MHz": 0.215}, "H5": {"Vzz_1e21_V_per_m2": 2.79, "asymmetry": 0.05, "isotope": "2H", "quadrupole_coupling_size_MHz": 0.193, "highest_NQR_line_MHz": 0.147}, "H6": {"Vzz_1e21_V_per_m2": 2.19, "asymmetry": 0.32, "isotope": "2H", "quadrupole_coupling_size_MHz": 0.151, "highest_NQR_line_MHz": 0.125}, "H7": {"Vzz_1e21_V_per_m2": 3.98, "asymmetry": 0.13, "isotope": "2H", "quadrupole_coupling_size_MHz": 0.275, "highest_NQR_line_MHz": 0.215}, "O1": {"Vzz_1e21_V_per_m2": 11.9, "asymmetry": 0.12, "isotope": "17O", "quadrupole_coupling_size_MHz": 7.4, "highest_NQR_line_MHz": 2.21}, "O2": {"Vzz_1e21_V_per_m2": 11.6, "asymmetry": 0.12, "isotope": "17O", "quadrupole_coupling_size_MHz": 7.16, "highest_NQR_line_MHz": 2.14}, "O3": {"Vzz_1e21_V_per_m2": 11.3, "asymmetry": 0.28, "isotope": "17O", "quadrupole_coupling_size_MHz": 6.99, "highest_NQR_line_MHz": 2.07}, "O4": {"Vzz_1e21_V_per_m2": 11.7, "asymmetry": 0.26, "isotope": "17O", "quadrupole_coupling_size_MHz": 7.26, "highest_NQR_line_MHz": 2.15}, "O5": {"Vzz_1e21_V_per_m2": 25.3, "asymmetry": 0.6, "isotope": "17O", "quadrupole_coupling_size_MHz": 15.7, "highest_NQR_line_MHz": 4.43}, "O6": {"Vzz_1e21_V_per_m2": -14.4, "asymmetry": 0.75, "isotope": "17O", "quadrupole_coupling_size_MHz": 8.91, "highest_NQR_line_MHz": 2.46}, "N": {"Vzz_1e21_V_per_m2": -10.9, "asymmetry": 0.54, "Vzz_axis": "at 72° to its shortest bond (to O)", "isotope": "14N", "quadrupole_coupling_size_MHz": 5.37, "highest_NQR_line_MHz": 4.75}, "S1": {"Vzz_1e21_V_per_m2": 4.54, "asymmetry": 0.19, "isotope": "33S", "quadrupole_coupling_size_MHz": 7.62, "highest_NQR_line_MHz": 3.83}, "S2": {"Vzz_1e21_V_per_m2": 4.26, "asymmetry": 0.14, "isotope": "33S", "quadrupole_coupling_size_MHz": 7.15, "highest_NQR_line_MHz": 3.59}}}, "ground_state": {"method": "r²SCAN+rVV10", "program": "dft", "energy_above_hull_meV_per_atom": 357, "magnetic_order": "none"}, "notes_on_the_results": {"notes": ["By Löwdin's projections, N's p orbital along the axis of Vzz holds 1.63 electrons, and the two across it 1.10 each on average. These counts move charge from anions to cations, so they compare only between sites with like neighbours, and to about 0.03 electron. In our tests such counts followed large changes of a gradient, but not always those of about 10%."]}, "run_times": {"this_property": ["r²SCAN+rVV10 single point with electric field gradients (44 atoms, 96 k-points): 31 s on 16 vCPUs (Intel Xeon).", "r²SCAN+rVV10 single point (44 atoms, 96 k-points): 31 s on 16 vCPUs (AMD EPYC).", "Together these used 17 vCPU-minutes."]}}